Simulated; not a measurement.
{"fragment": "Ni(CO)4", "formula": "NiC4O4", "covered_by": "CH3*, 6 in the cell, or 5.7 a nm²", "face": "δ-Ni₂Si(100)", "about": "Part of a network of reactions for the thermal atomic layer deposition of Ni2Si on itself. The slab was cut from the crystal at rev-vdW-DF2's lattice (a = 5.016, b = 3.715, c = 7.040 Å), and is 6.9 Å thick, with its lowest 44% of atoms held and Ni outermost. In rev-vdW-DF2 it had the lowest surface energy, by only 1 to 3%, of 57 endings of 9 low-index faces that aren't polar, each in its smallest cell, at chemical potentials midway between those of the film's equilibria with its two neighbouring solids. In rev-vdW-DF2's tests of this slab with Cl, CO and an adatom, a finer k-mesh than the energies' moved an energy of adsorption by up to 0.007 eV (0.5%), a wider cell (where the site was the same) by 0.009 eV (0.7%), and more held layers by 0.07 eV (5.0%), where the percentages are of those energies' mean size. The film is taken to be this form of the crystal, though it may grow in another, or be amorphous.", "method": "Plane-wave PAW DFT in our DFT code. rev-vdW-DF2 made the structures and vibrations, from starts that learned potentials proposed, and r²SCAN+rVV10, optB88-vdW and RPBE are single points on those structures. optB88-vdW is close kin to rev-vdW-DF2, so their agreement shows little. RPBE has no dispersion, so it binds large fragments too weakly, to the slab and to each other. A star marks what is adsorbed. Energies are electronic, with no zero-point energy unless they say so. PET-MAD ran with D3 dispersion. The slab is Ni48Si24, with its lowest 32 atoms held, in a cell of 1.05 nm² by 27.5 Å, with a dipole correction. Its k-mesh is 2×2 shifted for structures and 3×3 for energies, which are extrapolated from a Gaussian smearing of 0.2 eV. Each energy had a search for lower electronic states. rev-vdW-DF2's also tested for a magnet, and the other methods have spin only where it found one. In a bond or a structure the slab's atoms are marked (s) and the layer's (l), and z is from the slab's highest atom under the layer alone. Atoms count as bonded within 1.22 times the sum of their covalent radii plus 0.1 Å, and hollows of different stacking aren't told apart. Wavenumbers are with the slab held still, so by the reduced mass the stretch of a bond to one of its atoms is too low, by up to about half where that atom is much the lighter. The layer is held still too, so the stretch of a heavy atom's bond to one of its light atoms can be several times too low. The layer's copies are spectators, and whatever the equation names is added to them. Every structure has that same count, which stay whole on the slab but are arranged anew, and its energy is taken against the layer alone, as its own search arranged it, which needn't be the lowest way. What is added can squeeze the spectators into the rest of a small cell, which can cost more than on a wide face at this coverage. Only a metal atom that is added, bare or in a complex, may bond to spectators, and not if one of its ligands is their like. Any other bond to one counts as another species, and so as another step. Whether such a layer would form, or last at a process's temperature, isn't tested here.", "the_layer_alone_in_rev-vdW-DF2": {"copies_by_their_bonds": {"C to 1 Ni and 1 Si": 2, "C to 2 Ni; H to 1 Ni": 2, "C to 1 Ni and 1 Si; H to 1 Ni": 2}}, "known_errors": ["Against 9 binding energies of H, O and small molecules on Ru, Rh and Ir, derived from measurements, the mean absolute error was 0.33 eV (29% of the mean size) in rev-vdW-DF2, 0.49 (43%) in r²SCAN+rVV10, 0.33 (29%) in optB88-vdW and 0.29 (25%) in RPBE. In rev-vdW-DF2, all of them were too strong. RPBE's error is mostly that of NH₃ and two alkanes, which it binds too weakly or not at all. In rev-vdW-DF2, 7 differences between them of over 0.2 eV (0.61 on average) were 25% off, and 100% had the right sign. So rev-vdW-DF2 missed our pass mark (0.2 eV and 25%, with differences under 50% off and 85% right in sign). Trends between faces are barely tested. No measured case had a halogen, a precursor or a large ligand, or was on Mo or a compound.", "In all 26 whole reactions that were checked against tabulated enthalpies (of metal halides, carbonyls and RuO₄), all four methods put the way from the gaseous precursor to the film too far uphill, by a mean 1.6 to 1.9 eV a molecule (47% to 57% of the mean size). Their spread doesn't show this error, and how it's shared among the steps is unknown.", "That check is of clean faces. Among spectators only two values were checked, water's binding among O on Ru and CO's barrier to burning among O on Rh (with 0.44 of a layer, against the measured 0.5), and the mean absolute error was 0.18 eV (20% of the mean size) in rev-vdW-DF2, 0.33 (37%) in r²SCAN+rVV10, 0.18 (21%) in optB88-vdW and 0.27 (30%) in RPBE. These are too few for a pass.", "A lower arrangement may exist. A fragment that is no step's reactant has seldom had such a start.", "Of 161 random states and tops on covered faces, a search twice as long from another seed found one lower by over 0.1 eV for 29 (18%), by 1.12 eV at most, and only a higher one for 25. It found one for 1 of the 2 that had none.", "In 14 random cases with no spin in the narrower cells, VASP's r²SCAN+rVV10 gave the saddles' heights over their two ends within 0.008 eV of this program's on average (1.0% of their mean size), and 0.04 eV at worst."], "search": "The learned potential PET-MAD relaxed 56 starts, and then 48 changes to the lowest. The starts brought the free molecule down onto the layer or into a hole in it, or took its poses from the clean face, so a lower form may lie behind a barrier. Some were set aside, as it broke up (20 starts); one of the slab's atoms left its site (1 start). Another learned potential relaxed the lowest again. DFT relaxed 6 of the proposed structures.", "reaction": "Ni(CO)4(g) → Ni(CO)4*", "its_energy_eV": {"covered": {"rev-vdW-DF2": -1.35, "r²SCAN+rVV10": -1.55, "optB88-vdW": -1.55, "RPBE": 0.21, "range": "1.76 eV, 151% of their mean size (0.20 eV without RPBE)", "signs": "differ, but only by RPBE's"}, "clean": {"rev-vdW-DF2": -2.02, "r²SCAN+rVV10": -2.21, "optB88-vdW": -2.09, "RPBE": -0.99}}, "rise_from_the_clean_face_eV": {"rev-vdW-DF2": 0.67, "r²SCAN+rVV10": 0.66, "optB88-vdW": 0.54, "RPBE": 1.19, "range": "0.65 eV, 85% of their mean size (0.13 eV without RPBE)", "signs": "agree"}, "entrance": {"about": "A rough estimate of what it costs to get through the layer. PET-MAD pressed the molecule through the layer onto the slab and lifted it off in several ways, and DFT relaxed only the highest point of the lowest one or two, with the height of its centre held and springs that keep its bonds from stretching far, which can raise it. A point whose layer then moved by over 0.8 Å is passed over, so the easiest way in may be lower. It lay 3.1 Å from the slab. That is no saddle, it includes any rearranging of the layer, and the factor has no entropy. In rev-vdW-DF2 it takes 0.9 eV/Å to hold it there, so it's on a steep slope, and the top lies elsewhere. The layer moved by up to 0.3 Å in that relaxation, so a point further in may lie higher.", "above_the_free_molecule_eV": {"r²SCAN+rVV10": 0.05, "optB88-vdW": 0.22, "RPBE": 1.67, "signs": "agree"}, "°C": [200, 300, 400], "log10_Boltzmann_factor": {"rev-vdW-DF2": [-3.8, -3.1, -2.7], "r²SCAN+rVV10": [-0.5, -0.4, -0.4], "optB88-vdW": [-2.4, -2.0, -1.7], "RPBE": [-17.7, -14.7, -12.5], "range": [17.2, 14.3, 12.1], "range_without_RPBE": [3.3, 2.7, 2.3]}}, "in_rev-vdW-DF2": {"bonded": "Ni to 2 Ni; C to 1 Ni (×2)", "bonded_on_the_clean_face": "Ni to 2 Ni; C to 1 Ni (×2)", "bonds_to_the_slab_Å": {"Ni1–Ni(s)": [2.56, 2.56], "C2–Ni(s)": [1.83], "C4–Ni(s)": [1.86]}, "own_bonds_Å": {"Ni1–C2": 1.99, "C2–O3": 1.18, "Ni1–C4": 1.94, "C4–O5": 1.18, "Ni1–C6": 1.8, "C6–O7": 1.15, "Ni1–C8": 1.8, "C8–O9": 1.15}, "bader_charge_e": -0.53, "bader_charges_e": {"Ni1": 0.5, "C2": 0.76, "O3": -1.11, "C4": 0.76, "O5": -1.11, "C6": 0.94, "O7": -1.11, "C8": 0.95, "O9": -1.11}, "work_function_eV": {"the_layer_alone": 3.9, "with_it": 4.97}, "wavenumbers_cm-1": "42 47 67 90 92 100 118 124 126 228 259 277 331 334 378 391 405 409 421 432 448 480 509 1820 1832 1986 2025", "to_the_nearest_spectators_Å": ["O5–H(l) 2.07", "O3–H(l) 2.29", "C6–H(l) 2.32"], "structure_Å": "Ni1 0.00 0.00 2.21; C2 -1.63 -1.09 1.87; O3 -2.42 -1.38 2.69; C4 1.63 0.85 1.58; O5 2.56 1.16 2.22; C6 -0.55 1.41 3.20; O7 -0.63 2.26 3.98; C8 0.66 -1.15 3.43; O9 0.94 -1.78 4.36; Ni(s) 0.84 0.70 -0.10; Ni(s) -1.04 -1.09 0.14; H(l) 4.42 0.37 1.76; H(l) -3.81 -2.86 1.63; H(l) -2.50 2.09 2.14"}, "doubts": ["Some of these results are doubtful; see the notes after them."], "notes_on_the_results": {"doubts": ["On PET-MAD 21 of 56 starts of Ni(CO)4* broke up, so it may split where it reaches the slab, as most of those starts put it in a ready hole in the layer. Its state is only the lowest that stayed whole.", "In rev-vdW-DF2 2 of 5 starts of Ni(CO)4* on the clean face didn't stay as they were. The lowest of those became Ni(CO)3* + CO*, 1.31 eV below the given state, which may be short-lived.", "On PET-MAD 45 of 112 starts of Ni(CO)4* on the clean face broke up, so it may split as it lands. Its state is only the lowest that stayed whole."]}, "run_times": ["a search for a fragment's layers with the learned potential PET-MAD (128 atoms): 4,449 s on 16 vCPUs (AMD EPYC).", "anneals by molecular dynamics, and relaxations with a learned potential, and not DFT (96 atoms): 133 s on one shared H100.", "relaxations with a learned potential, and not DFT, 2 runs (96 to 105 atoms): 2 s each on one shared H100.", "rev-vdW-DF2 relaxation of a slab in our DFT code, 11 runs (96 to 105 atoms): 64 to 618 s each on 16 vCPUs (AMD EPYC, Intel Xeon).", "rev-vdW-DF2 single point on a slab in our DFT code, with a search for lower electronic states, 7 runs (96 to 105 atoms): 44 to 952 s each on 16 vCPUs (AMD EPYC, Intel Xeon).", "a search for a fragment's poses with the learned potential PET-MAD (81 atoms): 2,002 s on 16 vCPUs (AMD EPYC).", "a search for a fragment's poses among spectators with the learned potential PET-MAD (105 atoms): 1,730 s on 16 vCPUs (Intel Xeon).", "r²SCAN+rVV10 single point on a slab in our DFT code, with a search for lower electronic states, 4 runs (96 to 105 atoms): 240 to 370 s each on 16 vCPUs (Intel Xeon).", "optB88-vdW single point on a slab in our DFT code, with a search for lower electronic states, 4 runs (96 to 105 atoms): 45 to 74 s each on 16 vCPUs (AMD EPYC, Intel Xeon).", "RPBE single point on a slab in our DFT code, with a search for lower electronic states, 4 runs (96 to 105 atoms): 36 to 134 s each on 16 vCPUs (AMD EPYC, Intel Xeon).", "rev-vdW-DF2 force constants of an adsorbate by finite differences in our DFT code, 2 runs (105 atoms): 420 to 627 s each on 16 vCPUs (AMD EPYC, Intel Xeon).", "rev-vdW-DF2 relaxation with a molecule's height held in our DFT code, with the learned potential PET-MAD choosing the steps, 2 runs (105 atoms): 100 to 565 s each on 16 vCPUs (AMD EPYC, Intel Xeon)."]}